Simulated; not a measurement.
{"formula": "Cs2Rb3PuO6", "space_group": "C2/m", "property": "relaxed structure and formation energy", "method": {"name": "r²SCAN", "program": "dft", "known_error": "On compounds of Pa to Cm in our tests, with or without rVV10, it missed over 50 measured formation enthalpies by 0.07 to 0.08 eV per atom and 147 volumes by 2.2% on average."}, "notes": ["A learned potential took the relaxation's first steps, and DFT finished it. No distortion of lower symmetry was looked for, except any that an order of spins or orbitals brings, so the crystal may be unstable against one.", "The values with spin–orbit coupling rest on a further run, with no atom moved and the spins started along c. All the others leave it out. With Pa to Cm we haven't tested the coupling's effect on the formation energy against measurement, and it can differ much between functionals and between programs.", "The hull is built from a list of measured and predicted phases of these elements, in the same method. Most of those were relaxed by a learned potential and then loosely by DFT, which in a few left the potential's cell as it was.", "In our tests the cohesive energies of Th to Cm missed by up to 1 eV per atom.", "The density takes Pu's mass number as 244.", "A label such as Rb1 counts that element's sites, in the structure's order.", "The formation energy is relative to bcc Cs, bcc Rb, distorted δ-Pu (not its usual form, antiferromagnetic in r²SCAN, unlike the real metal) and O₂ molecules.", "Our list of phases has no other structure of this formula, so none was compared.", "A partly filled 5f shell has several states in r²SCAN, and a calculation can end in one that is up to 0.1 eV per atom above the lowest, with another gap and another ranking of the magnetic orders.", "The moments on plutonium are the spins alone, without the orbital moment, which opposes the spin and is usually as large or larger. The real moments on plutonium, and their order, may be quite different, or they may vanish.", "Plutonium has no stable isotope, so this crystal is radioactive.", "With spin–orbit coupling a gap in r²SCAN is usually too narrow, so it needn't be nearer the real one than the gap without.", "r²SCAN can choose the wrong magnetic order, or give one to a crystal that really has none."], "caution": "Some of these results are doubtful; see the notes after them.", "structure": {"cell": {"a": 7.072, "b": 12.177, "c": 6.597, "beta": 111.65}, "sites": [["Cs", "4g", 0, 0.1674, 0], ["Rb", "2c", 0, 0, 0.5], ["Rb", "4h", 0, 0.34, 0.5], ["Pu", "2b", 0, 0.5, 0], ["O", "4i", 0.3299, 0, 0.187], ["O", "8j", 0.1809, 0.383, 0.1951]], "relaxed_in": "r²SCAN", "before_relaxation": {"source": "a calculated one from the Alexandria database", "space_group": "C2/m", "cell": {"a": 7.128, "b": 12.378, "c": 6.715, "beta": 111.5}, "sites": [["Cs", "4g", 0, 0.1682, 0], ["Rb", "2c", 0, 0, 0.5], ["Rb", "4h", 0, 0.3453, 0.5], ["Pu", "2b", 0, 0.5, 0], ["O", "4i", 0.3275, 0, 0.1845], ["O", "8j", 0.18, 0.3839, 0.1942]]}}, "values": {"formation_energy_eV_per_atom": -2.039, "energy_above_hull_meV_per_atom": 13, "cohesive_energy_eV_per_atom": 4.03, "band_gap_eV": 2.3, "gap_is_direct": false, "least_direct_gap_eV": 2.36, "density_g_per_cm3": 5.42, "volume_Å3_per_atom": 22.0, "magnetic_order": "ferromagnetic", "kind_of_order_is_decided_in_this_method": false, "net_moment_μB_per_formula_unit": 1.0, "formation_energy_with_spin_orbit_eV_per_atom": -2.091, "band_gap_with_spin_orbit_eV": 1.77, "dimensions_of_bonding": 3, "is_polar": false, "nearest_neighbours_Å": {"Pu–O": 2.02, "Rb–O": 2.77, "Cs–O": 3.0}, "neighbours": {"Cs": "6 O (4 at 3.00 and 2 at 3.04 Å)", "Rb1": "6 O (4 at 2.80 and 2 at 3.64 Å) [2 more O at 4.26 Å]", "Rb2": "6 O (2 at 2.77, 2 at 2.80 and 2 at 3.63 Å) [4 more O at 4.31 to 4.35 Å]", "Pu": "6 O (2 at 2.02 and 4 at 2.03 Å) [PuO₆ octahedron]", "O1": "1 Pu at 2.02 Å, 3 Rb (2 at 2.77 and 1 at 3.64 Å) and 2 Cs at 3.00 Å", "O2": "1 Pu at 2.03 Å, 3 Rb (2 at 2.80 and 1 at 3.63 Å) and 2 Cs at 3.00 and 3.04 Å"}, "shortest_distances_of_other_pairs_Å": {"Rb–Pu": 3.83, "Cs–Rb": 3.85, "Rb–Rb": 3.9}, "lowest_mixture_of_other_formulas": [{"formula": "Rb5PuO6", "space_group": "C2/m", "share_of_atoms": 0.6, "formation_energy_eV_per_atom": -2.052, "structure_is_from": "Alexandria"}, {"formula": "Cs5PuO6", "space_group": "C2/m", "share_of_atoms": 0.4, "formation_energy_eV_per_atom": -2.05, "structure_is_from": "Alexandria"}], "energy_above_that_mixture_meV_per_atom": 13}, "notes_on_the_results": {"notes": ["The lowest orders that were compared lie within 1 meV per magnetic atom of each other, so in this method the crystal would order only below about 10 K, if at all, unless other pairs of spins couple more strongly.", "The magnetic order is undecided, since the lowest states are too close to rank with confidence.", "The band gap runs from the top of the valence bands at the zone-boundary point k = (0.5, 0.5, −0.5) in the minority spin to the bottom of the conduction bands at the zone-boundary point k = (0, 1, 0) in the other. The least direct gap within one spin lies at the zone-boundary point k = (0, 1, 0). r²SCAN puts the filled 5f levels of plutonium too high and the empty ones too low, so the real gap may be much wider than r²SCAN's, as it was by 1.5 to 2 eV in our tests of three dioxides. Here k is in the reciprocal axes of the conventional cell."]}, "run_times": {"relaxation_and_ground_state": ["The learned potential PET-OMat, first guess at the structure, which DFT may not use (12 atoms): 15 s on 4 vCPUs (AMD EPYC).", "r²SCAN single point, 6 runs: from 14 s (12 atoms, 36 k-points, light settings) to 75 s (24 atoms, 18 k-points, spin-polarised, light settings) on 4 vCPUs (Intel Xeon), summing to 4.7 min.", "r²SCAN single point, 13 runs (spin-polarised): from 14 s (24 atoms, 20 k-points, light settings) to 69 s (24 atoms, 80 k-points) on 16 vCPUs (Intel Xeon), summing to 7.4 min.", "r²SCAN relaxation (12 atoms, 36 k-points, spin-polarised, 5 steps): 53 s on 16 vCPUs (Intel Xeon).", "r²SCAN single point with band energies, 3 runs (12 atoms, 160 k-points, spin-polarised): from 42 s (bands at 98 k-points) to 72 s (bands at 40 k-points) on 16 vCPUs (Intel Xeon), summing to 2.6 min.", "r²SCAN single point with band energies (12 atoms, 3×3×3 k-mesh, bands at 11 k-points, spin-polarised): 45 s on 4 vCPUs (Intel Xeon).", "r²SCAN+SOC single point with band energies, 2 runs (12 atoms, 3×3×3 k-mesh): 49 s (bands at 11 k-points) and 5.2 min (with a search for the band edges over many further k-points) on 16 vCPUs (Intel Xeon).", "Together these used 4.9 vCPU-hours."]}}